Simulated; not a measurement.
{"formula": "BaAl(BO3)F2", "space_group": "P6_3/m", "property": "band gap", "method": {"name": "HSE06, without phonons or spin–orbit coupling, but for the values that name the coupling", "program": "dft"}, "structure": {"cell": {"a": 4.887, "c": 9.372}, "sites": [["Ba", "2b", 0, 0, 0], ["Al", "2c", "1/3", "2/3", 0.25], ["B", "2d", "2/3", "1/3", 0.25], ["O", "6h", 0.3829, 0.0555, 0.25], ["F", "4f", "1/3", "2/3", 0.0538]], "relaxed_in": "r²SCAN", "starting_structure": "a calculated one from the Materials Project"}, "values": {"band_gap_eV": 8.3, "gap_type": "indirect", "valence_top_at": "H", "conduction_bottom_at": "Γ", "least_direct_gap_eV": 8.52, "least_direct_gap_at": "Γ", "band_gap_with_spin_orbit_eV": 8.29}, "measured": ["Measured on BaAlBO3F2 (P-62c): optical gap 7.52 eV (UV absorption edge)."], "ground_state": {"method": "r²SCAN", "program": "dft", "energy_above_hull_meV_per_atom": 0, "band_gap_eV": 7.21, "magnetic_order": "none"}, "notes_on_the_results": {"notes": ["The gap with spin–orbit coupling is HSE06's, less the 0.01 eV that the coupling takes from the gap in r²SCAN on this structure."], "on_the_method": {"known_error": "In our tests on 19 crystals other than halides to which it gave over 6 eV, HSE06 missed the measured gap, mostly an edge of absorption, by 0.65 eV on average, and was usually too narrow."}}, "run_times": {"this_property": ["HSE06 single point with band energies (16 atoms, 32 k-points, bands at 3 k-points): 11 s on 16 vCPUs (AMD EPYC).", "r²SCAN+SOC single point with band energies (16 atoms, 75 k-points, with a search for the band edges over many further k-points): 8 s on 16 vCPUs (AMD EPYC).", "Together these used 5.1 vCPU-minutes.", "Of these, the runs added for a study of the band edges with spin–orbit coupling (methods run: r²SCAN+SOC) used 2.1 vCPU-minutes.", "A calculation may also rest on runs that weren't added for it."]}}